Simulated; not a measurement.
{"step": "N–H + H on an anion → bare N + H₂, in a cell of charge +1", "site": "a dangling bond on N, backed by two Al and one Ga", "place": "0.8 Å into the Al₀.₂₅Ga₀.₇₅N from interface 2, the N face, (000-1), of Al₀.₂₅Ga₀.₇₅N under Si₃N₄", "stack": "Si₃N₄ on the polar faces of Al₀.₂₅Ga₀.₇₅N", "series": ["the step X–H + H on an anion → bare X + H₂, in a cell of charge +1 (X is the site's own atom), at the dangling bonds in a stack of Si₃N₄ on the polar faces of Al₀.₂₅Ga₀.₇₅N", "X–H + H on an anion → bare X + H₂, in a cell of charge +1 (X is the site's own atom), at the dangling bond that H162 leaves in a stack of Si₃N₄ on the polar faces of Al₀.₂₅Ga₀.₇₅N, and in stacks of the same bonding, by the channel's share of Al"], "model": "The clean cell has 292 atoms and is 11.5 × 11.5 Å in the plane. It repeats 12 Å of Al₀.₂₅Ga₀.₇₅N and 11 Å of amorphous Si₃N₄, with no vacuum. In the plane the Al₀.₂₅Ga₀.₇₅N has r²SCAN's lattice constant of GaN (a = 3.184 Å). About a quarter of each plane's cations are Al, at random, but its band edges are an ordered alloy's. The film is one small network of about 3.0 g/cm³, which stands in for the glass. 10% of its atoms are H, which its band edges and permittivity leave out. Interface 1 has ten Ga–N and three Al–N bonds to the film. Interface 2 has seven N–Si bonds to the film, with three threefold N atoms left unbonded to it. Both faces' bonding was chosen by counting electrons, to fill every bond and to offset the crystal's polarisation. In r²SCAN the highest filled level, which lies mostly on N in the film, is 0.5 eV over the channel's valence edge. The cell has one twofold N atom, five fourfold N atoms and one fivefold Si atom. The cell has the bonds of a model of Si₃N₄ on the polar faces of GaN. That is one of 48 networks that were annealed by switching bonds under a model of springs, with 21 H atoms on chosen sorts of site. The learned potential PET-MAD relaxed the lowest, and r²SCAN chose among eight for a low energy, a clean gap, a small field in the channel and a usual density. The cell was aged until 47 anneals and pushes with PET-MAD proposed nothing that r²SCAN put 0.01 eV lower. r²SCAN then relaxed its atoms and its period. A real interface has many local structures, and this is only one.", "method": "Plane-wave PAW DFT in our DFT code, with waves that fade out about a cutoff of 510 eV and end at 561, the one k-point (¼, ¼, ¼) and 0.01 eV of Gaussian smearing. A model of springs sketched routes for this step, with its possible partners and the sides from which they meet. A learned potential followed those, and proposed 4 routes. The meta-GGA r²SCAN took a single point at each one's top, and relaxed the ends of each, with all atoms free in a fixed lattice. It ran a climbing-image nudged elastic band of five inner images on 1 of them. The values in the screened hybrid HSE06 and the double range-separated hybrid HISS are single points on r²SCAN's structures. A charge's periodic images are removed by this study's own solution of Komsa and Pasquarello's model for layered dielectrics. A band edge is the bulk's in the same functional, lined up by the potential in its layer. Every functional's start, top and end were solved with a search for lower electronic states. This is one step at one site of one model, and another mechanism can be lower. The energies have no vibrations, tunnelling or temperature.", "known_errors": "Against 10 measured activation energies of H₂'s reaction with dangling bonds and of the H's loss, with zero-point terms, HSE06 was 0.35 eV off on average (16% of their size). That missed our marks, but beat predicting no change between like cases. The others' mean misses were: HISS 0.36 eV (17%), r²SCAN 0.39 eV (18%). At the Si and Ge of a channel, its barriers counted from H₂ in the gas were on average 0.33 eV too low (21%), and its energies to free an H atom 0.48 eV too high (18%). Some of the measured barriers count from H₂ dissolved in the oxide, which could move that first error by 0.1 eV (6%) either way. Those are all in Si, SiGe, SiC or SiO₂, and no other material's, passivant's or step's energy was checked. This stack's HSE06 barrier for holes from Al₀.₂₅Ga₀.₇₅N into amorphous Si₃N₄, at its (0001) face, is 0.83 eV (19% of the latter layer's calculated gap) under one laboratory's measurement. This stack's HSE06 barrier for electrons from Al₀.₂₅Ga₀.₇₅N into amorphous Si₃N₄, at its (0001) face, is 0.70 eV (94%) over one laboratory's measurement. At the nitride's K centre (a dangling bond on Si with three N behind it), HSE06 had the neutral's spin on that Si, as measured, at 6 of 6 sites, and the measured negative U at 2 of 6 sites (with no value at 1). The mean of its two levels was 1.22 eV too low (27% of the gap). This is no independent check. In 162 cases drawn at random, a wider search from another seed found a top over 0.1 eV lower in r²SCAN for 11, by up to 1.05 eV (65% of its barrier). In 124 cases, VASP's r²SCAN barrier on the same structures differed by 0.01 eV on average (0.9%). A site alone was relaxed once from the clean stack's structure, with no search for lower forms. ", "notes": ["The hybrids' values are single points on r²SCAN's path.", "In HSE06, HISS and r²SCAN the top has a hole in the stack's own bands, or on atoms further from the site. Its energy then may depend on this thin cell, so no barrier or reaction energy uses it.", "In HSE06, HISS and r²SCAN the end has a hole in the stack's own bands, or on atoms further from the site. Its energy then may depend on this thin cell, so no barrier or reaction energy uses it."], "conventions": "The reaction energy is the end's less the start's. Each is this route's own local minimum, with the reactants or the products side by side, and their lowest form can lie well under it. Atoms keep their numbers in the clean stack, but for added ones and the site's own H, which follow those, and z runs across the layers. Each near atom is given in one periodic image, so a bond may cross the cell's edge. An IAO charge is an atom's charge in our DFT code's intrinsic atomic orbitals. This thin cell's gap is wider than the bulk's, so it can hold a carrier on atoms that it would leave in a thick layer.", "bonds_in_r²SCAN": {"broken": ["N1–H294", "N15–H293"], "formed": ["H293–H294"]}, "eV over the neutral dangling bond alone, H₂ in the gas and a hole at the valence edge of Al₀.₂₅Ga₀.₇₅N": {"start": {"HSE06": -5.99, "HISS": -6.5, "r²SCAN": -5.19}}, "paths": {"r²SCAN": {"note": "These energies are of the electronic state that the band followed. With the atoms unmoved, the search for lower states lowered the top by 0.18 eV and the end by 0.25 eV. Only the start, top and end were searched.", "distance_along_it_angstrom": [0.0, 0.55, 1.07, 1.5, 2.03, 2.48, 2.96], "uncorrected_energy_eV": [0.0, 0.22, 1.01, 3.36, 5.37, 5.28, 5.26], "lengths_angstrom": {"N1–H294": [1.02, 1.02, 1.04, 1.33, 1.81, 2.1, 2.09], "N15–H293": [1.03, 1.03, 1.04, 1.29, 1.79, 2.13, 2.44], "H293–H294": [3.25, 2.56, 1.86, 1.31, 0.85, 0.77, 0.76]}}}, "hydrogen's_vibrations_in_r²SCAN": {"moving_atoms_with_all_others_held": ["H293", "H294"], "harmonic_modes_per_cm": {"start": [824, 865, 967, 1004, 3233, 3287], "top": ["496i", 196, 483, 980, 1156, 2633], "end": [215, 315, 576, 604, 776, 4013]}, "zero_point_energy_to_add_eV": {"barrier": {"H": -0.293, "D": -0.207}, "reverse_barrier": {"H": -0.065, "D": -0.046}, "reaction_energy": {"H": -0.228, "D": -0.161}}}, "electrons_in_HSE06": {"gap of Al₀.₂₅Ga₀.₇₅N, eV": 3.72, "start": {"iao_charges": {"H293": 0.31, "H294": 0.3, "N15": -0.94, "N1": -0.94}}, "top": {"iao_charges": {"H293": 0.05, "H294": 0.03, "N15": -0.87, "N1": -0.87}, "hirshfeld_spins": {"N1": 0.43, "N15": 0.42, "N261": 0.24, "N281": 0.13}}, "end": {"iao_charges": {"H293": 0.03, "H294": 0.01, "N15": -0.9, "N1": -0.82}, "hirshfeld_spins": {"N1": 0.51, "N15": 0.36, "N261": 0.24, "N281": 0.13}}}, "ends_in_r²SCAN": {"start": [{"atom": "H293", "bonds_angstrom": {"N15": 1.028}}, {"atom": "H294", "bonds_angstrom": {"N1": 1.023}}, {"atom": "N15", "bonds_angstrom": {"H293": 1.028, "Al22": 1.898, "Al30": 1.911, "Ga29": 1.956}, "bond_angles_degrees": [102.2, 103.7, 109.4, 113.2, 113.9, 114.0]}, {"atom": "N1", "bonds_angstrom": {"H294": 1.023, "Al22": 1.889, "Al16": 1.913, "Ga17": 1.954}, "bond_angles_degrees": [103.1, 104.2, 109.7, 111.3, 112.1, 115.5]}], "end": [{"atom": "H293", "bonds_angstrom": {"H294": 0.762}}, {"atom": "H294", "bonds_angstrom": {"H293": 0.762}}, {"atom": "N15", "bonds_angstrom": {"Al30": 1.829, "Al22": 1.838, "Ga29": 1.861}, "bond_angles_degrees": [114.5, 115.9, 117.0]}, {"atom": "N1", "bonds_angstrom": {"Al16": 1.829, "Al22": 1.841, "Ga17": 1.861}, "bond_angles_degrees": [114.0, 116.6, 118.0]}]}, "near_atoms_in_r²SCAN_angstrom": {"start": {"H294": [0.76, 0.91, 0.32], "H293": [-1.5, -1.42, 0.23], "N1": [0.7, 0.83, 1.34], "Al22": [0.31, -0.94, 1.87], "N15": [-1.42, -1.38, 1.25], "H172": [-0.6, -0.15, -2.38], "H164": [1.7, -2.2, 0.25], "Al16": [-0.61, 2.14, 1.83], "N9": [-2.22, 1.6, 0.92], "N6": [1.62, -2.16, 1.27], "N251": [-1.15, 1.55, -2.34], "N171": [-0.24, -0.97, -2.88], "N274": [0.99, 2.87, -0.92], "Al30": [-2.75, -0.1, 1.76], "H176": [-0.05, -2.63, -1.96], "Si187": [0.46, 2.21, -2.44], "Si216": [1.5, -0.8, -2.91], "Ga17": [2.49, 1.33, 1.92], "N249": [3.4, 1.55, -0.99], "N37": [0.36, -0.96, 3.75], "Ga29": [-1.86, -3.21, 1.77], "Si188": [2.77, 3.03, -0.44], "N173": [-3.47, -2.11, -1.15], "N31": [-0.58, 2.14, 3.71], "Ga46": [0.73, 0.85, 4.43], "N45": [-2.76, -0.13, 3.67], "N32": [2.52, 1.36, 3.83], "Ga60": [-1.45, -1.41, 4.38], "H174": [-3.74, -3.53, 0.35], "N44": [-1.88, -3.22, 3.73]}, "top, those over 0.1 Å from the start": {"H294": [0.0, 0.0, 0.0], "H293": [-0.59, -0.61, -0.01], "N1": [0.68, 0.82, 1.47], "N15": [-1.4, -1.36, 1.39]}, "end, those over 0.1 Å from the start": {"H294": [0.3, -0.08, -0.32], "H293": [-0.14, -0.66, -0.54], "N1": [0.71, 0.85, 1.51], "N15": [-1.41, -1.38, 1.41]}}, "run_times": ["r²SCAN relaxation in our DFT code (292 atoms): 58 s on 16 vCPUs (AMD EPYC).", "r²SCAN single point with a search for lower states in our DFT code, 6 runs (291 to 293 atoms): 130 to 952 s each on 16 vCPUs (AMD EPYC, Intel Xeon).", "sketches of the reaction's routes from a model of springs: 4 s on 2 vCPUs (AMD EPYC).", "searches for saddles and their ends with a learned potential, and not DFT (293 atoms): 97 s on one shared H100.", "r²SCAN single point in our DFT code, 4 runs (293 atoms): 53 to 165 s each on 16 vCPUs (AMD EPYC, Intel Xeon).", "r²SCAN relaxation of a reaction's end in our DFT code, 10 runs (291 to 293 atoms): 72 to 294 s each on 16 vCPUs (AMD EPYC, Intel Xeon).", "r²SCAN elastic band in our DFT code (293 atoms): 1,650 s on 16 vCPUs (Intel Xeon).", "HSE06 single point with a search for lower states in our DFT code, 6 runs (291 to 293 atoms): 33 to 357 s each on one H200.", "HISS single point with a search for lower states in our DFT code, 6 runs (291 to 293 atoms): 50 to 192 s each on one H200.", "r²SCAN displacements of hydrogen in our DFT code, 3 runs (293 atoms): 281 to 531 s each on 16 vCPUs (AMD EPYC, Intel Xeon)."]}